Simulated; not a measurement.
{"formula": "SrMoO4", "space_group": "I4_1/a", "property": "the electronic and static permittivities, Born charges and optical vibrations at Γ", "method": {"name": "a repeat of the dielectric response, starting from the crystal as relaxed in r²SCAN", "program": "VASP 6.6.1", "run_in": "r²SCAN", "the_first_calculation_was_run_in": "r²SCAN", "as_run": ["VASP calculated the response to a field from finite fields, and the vibrations at Γ from displacements in r²SCAN, for the crystal as our DFT code relaxed it."], "by_quantity": ["birefringence: r²SCAN, of the electrons alone, at long wavelengths; in size", "refractive index: r²SCAN, of the electrons alone, at long wavelengths"], "the_first_calculation_in_general": "Perturbation theory gives the electronic permittivity and, except in most magnets, the Born charges. Where it can't take the ground state's functional, another stands in. Harmonic vibrations give the ions' part. Against measurements, r²SCAN's electronic permittivity was typically 5% off (HSE06's 2%), at worst 31% high or 66% low, and the top frequency 3%. Across 120 crystals, r²SCAN's static permittivity was typically 4% off below 20, and 21% above. Our DFT code gives the electrons' response and force constants. A repeat uses VASP. Our own scripts take slopes where runs give only forces or Berry phases, impose symmetry and sum rules, find the modes, and apply Gonze and Lee's formulas.", "caveats": ["VASP's response to a field is on a fixed k-mesh, and unlike our DFT code's has no test of its own error."]}, "notes": ["VASP calculated the response to a field from finite fields, and the vibrations at Γ from displacements in r²SCAN, for the crystal as our DFT code relaxed it.", "VASP's response to a field is on a fixed k-mesh, and unlike our DFT code's has no test of its own error. We set its finite fields up to 2.5 times as strong as those from which VASP warns of tunnelling."], "values": {"electronic_permittivity": 3.46, "static_permittivity": 9.2, "refractive_index": 1.859, "birefringence": 0.002, "lowest_optical_vibration_at_Γ_in_cm⁻¹": 96, "highest_vibration_at_Γ_without_the_longitudinal_shift_in_cm⁻¹": 902, "highest_vibration_at_Γ_with_the_longitudinal_shift_in_cm⁻¹": 918}, "structure": {"origin_choice": 2, "cell": {"a": 5.411, "c": 11.987}, "sites": [["Sr", "4a", 0, 0.25, 0.125], ["Mo", "4b", 0, 0.25, 0.625], ["O", "16f", 0.138, 0.0137, 0.7065]], "relaxed_in": "r²SCAN", "starting_structure": "a measured one from the Crystallography Open Database"}, "notes_on_the_results": {"notes": ["Electronic permittivity ε∞, with the ions held: 3.45 in the plane of a and b and 3.46 along c, with a mean of 3.46. Well below the gap and above the vibrations, the mean gives a refractive index of 1.859, and the birefringence is 0.002, with the higher index for a field along c.", "Born charges in e, as means over directions: Sr +2.88, Mo +4.22, O −1.78 (principal values −3.23, −1.13 and −0.97).", "Static permittivity, with the ions free and the cell held: 9.92 in the plane of a and b and 7.91 along c, with a mean of 9.25. Of the 5.79 that the ions add to the mean, 2.23 comes from the vibration at 130 cm⁻¹ (kinetic energy 76% O and 22% Sr), 1.14 from that at 165 cm⁻¹ (42% Sr, 35% O and 22% Mo) and 0.72 from that at 153 cm⁻¹ (63% Sr and 28% Mo). The polar vibrations' mean frequency, weighted by what each adds and taken over inverse squares, is 164 cm⁻¹.", "Optical vibrations at Γ, without the longitudinal shift, run from 96 to 902 cm⁻¹, and number 33. The lowest one's kinetic energy is 64% Mo, 22% O and 14% Sr, and the highest one's 100% O. With the field that a long polar wave brings, the highest frequency in any direction is 918 cm⁻¹, and that vibration's kinetic energy is 79% O and 21% Mo."]}, "run_times": {"this_calculation": ["VASP, r²SCAN finite-field permittivity and Born charges with their ground state (12 atoms, 4×4×4 k-mesh): 46 min on 16 vCPUs (AMD EPYC).", "VASP, r²SCAN forces in one displaced cell for Γ phonons, 10 runs (12 atoms, 75 k-points): 80 s to 2.4 min each on 16 vCPUs, summing to 18 min.", "Together these used 17 vCPU-hours."]}}